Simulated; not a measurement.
{"formula": "Li2NbO3", "space_group": "P-1", "property": "Bader charges", "method": {"name": "r²SCAN, with Bader's analysis of the density", "program": "our DFT code", "known_error": "In our tests on over 100 crystals, our DFT code's and VASP's mean charges of an element differed by 0.01 e in the median, and by about 0.3 e at most, in perchlorates, where our DFT code's match a calculation with all the electrons."}, "notes": ["Sites are numbered by element in the order of the structure's list, and are given only where an element's atoms differ by 0.05 e or more.", "A Bader charge is not an oxidation state: in a salt it's usually smaller, and in an alloy it also counts how the atoms share the space.", "Our own script averages the atoms' charges, and gives any maximum of the density on a bond between two like atoms of a non-metal or metalloid to those atoms.", "Electrons between the atoms, as in an electride, count as an atom's unless the density has a maximum there."], "caution": "The crystal's structure or ground state is in some doubt; see the notes after the results.", "values": {"mean_charges_e": {"Li": 0.9, "Nb": 2.37, "O": -1.39}, "charges_of_unlike_sites_e": {"O1": -1.38, "O2": -1.47, "O3": -1.36, "O4": -1.38}, "mean_basin_volumes_Å3": {"Li": 2.9, "Nb": 10.1, "O": 13.5}}, "structure": {"cell": {"a": 5.02, "b": 5.18, "c": 5.256, "alpha": 103.09, "beta": 115.57, "gamma": 102.06}, "sites": [["Li", "2i", 0.1218, 0.2276, 0.4559], ["Li", "2i", 0.2383, 0.7186, 0.2706], ["Nb", "2i", 0.4336, 0.2274, 0.091], ["O", "1a", 0, 0, 0], ["O", "1h", 0.5, 0.5, 0.5], ["O", "2i", 0.2087, 0.4953, 0.8638], ["O", "2i", 0.3222, 0.9811, 0.66]], "relaxed_in": "r²SCAN", "starting_structure": "a calculated one from the Materials Project"}, "ground_state": {"method": "r²SCAN", "program": "our DFT code", "energy_above_hull_meV_per_atom": 76, "magnetic_order": "none"}, "notes_on_the_results": {"notes": ["The remaining notes are on the crystal's structure and ground state.", "The crystal's relaxation began in space group C2/c with 12 atoms in the primitive cell, and didn't keep that symmetry.", "The ground state's bands, in r²SCAN, touch or overlap only slightly, and that functional can close a real gap."]}, "run_times": {"this_property": ["Our DFT code, r²SCAN single point with Bader charges (12 atoms, 900 k-points): 2.5 min on 4 vCPUs (Intel Xeon)."]}}